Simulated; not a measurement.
{"formula": "NiPt2", "space_group": "Pm", "property": "magnetic ground state among collinear orders", "method": {"name": "r²SCAN", "program": "dft", "known_error": "On metals of V to Ni other than oxides and halides in our tests, it told rightly whether a magnet has a net moment or is an antiferromagnet in 82 of 96, made strong magnets' net moments 14% too large on average, and gave moments to 13 of 22 that have no magnetic order. Its competing phases and elements may have used any of our builds. Put on one zero, their energies agreed within 0.13 meV per atom in nine of ten, but about one magnetic run in fifty ended in another state."}, "notes": ["The moments are spins alone, and a site's is that within a sphere whose radius is about 0.4 of its atom's shortest bond.", "A label such as Ni1 counts that element's sites, in the structure's order.", "The values with spin–orbit coupling rest on a further run, with no atom moved and the spins started along c. All the others leave it out.", "Moments that are too large can reverse the polarisation's sign, as they do in iron.", "In our tests r²SCAN made most magnetic metals' net moments too large, a few by over half. A weak moment can be several times too large, and even a large one may not be real."], "caution": "Some of these results are doubtful; see the notes after them.", "values": {"magnetic_order": "ferromagnetic", "kind_of_order_is_decided_in_this_method": true, "net_moment_μB_per_formula_unit": 1.58, "magnetisation_T": 0.44, "site_moments_μB": {"Ni1": 1.08, "Ni2": 1.04, "Ni3": 0.97, "Ni4": 1.09, "Pt1": 0.3, "Pt2": 0.26, "Pt3": 0.33, "Pt4": 0.39, "Pt5": 0.26, "Pt6": 0.25, "Pt7": 0.35, "Pt8": 0.34}, "spin_polarisation_at_fermi_level_percent": -47, "with_spin_orbit": {"sizes_of_spin_moments_μB": {"Ni": {"from": 0.92, "to": 1.05}, "Pt": {"from": 0.22, "to": 0.36}}, "net_spin_moment_μB_per_formula_unit": 1.46}, "without_it_on_the_same_k_points": {"sizes_of_spin_moments_μB": {"Ni": {"from": 0.97, "to": 1.09}, "Pt": {"from": 0.24, "to": 0.38}}, "net_spin_moment_μB_per_formula_unit": 1.55}, "list_of_orders": [{"order": "parallel spins", "energy_meV_per_magnetic_atom": 0}, {"order": "spins opposed in none of the Ni4–Pt4 pairs at 2.56 Å, none of the Ni2–Ni3 pairs at 2.63 Å, none of the Ni1–Ni3 pairs at 2.71 Å and all of the Ni3–Ni4 pairs at 4.70 Å", "energy_meV_per_magnetic_atom": 14.2}, {"order": "spins opposed in all of the Ni4–Pt4 pairs at 2.56 Å, none of the Ni2–Ni3 pairs at 2.63 Å, none of the Ni1–Ni3 pairs at 2.71 Å and none of the Ni3–Ni4 pairs at 4.70 Å (0.2 μB on Pt)", "energy_meV_per_magnetic_atom": 33}]}, "structure": {"cell": {"a": 6.071, "b": 3.818, "c": 7.652, "beta": 108.64}, "sites": [["Ni", "1a", 0, 0, 0], ["Ni", "1a", 0.3321, 0, 0.8408], ["Ni", "1a", 0.6622, 0, 0.1621], ["Ni", "1b", 0.9923, 0.5, 0.7494], ["Pt", "1a", 0.0033, 0, 0.5131], ["Pt", "1a", 0.3335, 0, 0.3266], ["Pt", "1a", 0.6767, 0, 0.6802], ["Pt", "1b", 0.3129, 0.5, 0.0622], ["Pt", "1b", 0.3311, 0.5, 0.5984], ["Pt", "1b", 0.6678, 0.5, 0.4144], ["Pt", "1b", 0.6708, 0.5, 0.9266], ["Pt", "1b", 0.9955, 0.5, 0.2464]], "relaxed_in": "r²SCAN", "starting_structure": "a calculated one from the Alexandria database"}, "ground_state": {"method": "r²SCAN", "program": "dft", "energy_above_hull_meV_per_atom": 51}, "notes_on_the_results": {"notes": ["By their coarse meshes of k-points, the list's energies can be several meV off.", "The polarisation is averaged over about 0.1 eV, and is negative since it favours the minority spin.", "The crystal lies 51 meV per atom above another structure of this formula, one from Alexandria in space group I4/mmm.", "This is the lowest state found from 42 collinear starts. The list's distances and energies, per Ni, are from rougher runs with fewer k-points, on the structure relaxed from parallel spins. With the two compared states relaxed and with the full k-points, the best other state lies 18.4 meV per Ni higher. The list leaves out further states, from +35 up."]}}